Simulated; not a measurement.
{"formula": "SrTcPH", "space_group": "P4/nmm", "property": "orbital make-up of the electronic states", "method": {"name": "r²SCAN, with Löwdin's projections of the states", "program": "our DFT code", "known_error": "In our tests on 61 crystals, our DFT code and VASP agreed within 0.05 eV on a centre and 1 point on a share nine times in ten, but another choice of orbitals often changes a share by 10 to 60% of itself, and typically moves a centre by 0.1 eV, or by 0.3 for an early metal's d and 0.7 for a metal's p."}, "notes": ["Our DFT code projects the states on free atoms' orbitals, made orthogonal by Löwdin's method, and our own script averages over energy, so counts and shares are approximate.", "A shell's centre is the mean energy of the middle 80% of its filled states, over all its element's atoms, and its marks are the means around their 10% and 90% points. Its count includes its share of the bonds, so a formally empty shell has one too.", "Energies are from the Fermi level, and states are counted down to −12 eV, or −17 for P 3p. A shell may have gaps between its marks, so its centre is a mean and needn't be a level. Weight in a distant band can pull a mark far out, and the centre too.", "Densities of states are of both spins, and are converged to about 5%, except beside narrow peaks and in dips. Those at the Fermi level are averaged over about 0.1 eV, so beside a steep edge they take in its tail.", "The rest of the states lies in shells that aren't named, such as most elements' outer s, or in no orbital, as between the atoms. Most metals' empty p shells aren't projected on, so their neighbours' counts and shares take in part of that weight.", "The empty d shell of Sr is projected on for the shares, and not for the counts.", "The d shell of Sr is wide enough to take in part of the neighbours' states, so its weight at the Fermi level can be too high."], "structure": {"origin_choice": 2, "cell": {"a": 3.955, "c": 8.889}, "sites": [["Sr", "2c", 0.25, 0.25, 0.3416], ["Tc", "2a", 0.75, 0.25, 0], ["P", "2c", 0.25, 0.25, 0.849], ["H", "2b", 0.75, 0.25, 0.5]], "relaxed_in": "r²SCAN", "starting_structure": "a calculated one from the Alexandria database"}, "values": {"filled_shells": {"Tc 4d": {"electrons_per_atom": 6.3, "centre_eV": -2.48, "lower_mark_eV": -5.6, "upper_mark_eV": -0.4}, "P 3p": {"electrons_per_atom": 3.8, "centre_eV": -3.84, "lower_mark_eV": -5.4, "upper_mark_eV": -1.5}, "H 1s": {"electrons_per_atom": 1.6, "centre_eV": -2.96, "lower_mark_eV": -3.9, "upper_mark_eV": -2.4}}, "states_at_the_fermi_level_per_eV_per_atom": 0.42, "mean_states_per_eV_per_atom_in_ranges_from_the_fermi_level": {"−1.5 to 0 eV": 0.51, "−0.3 to 0 eV": 0.53, "0 to 0.3 eV": 0.43, "0 to 1.5 eV": 0.31}, "shares_at_the_fermi_level_percent": {"Tc 4d": 79, "P 3p": 9, "Sr 4d": 5, "H 1s": 1, "the rest": 6}, "states_at_the_fermi_level_per_eV_per_atom_of_its_element": {"Sr 4d": 0.087, "Tc 4d": 1.32, "P 3p": 0.15, "H 1s": 0.01}}, "ground_state": {"method": "r²SCAN", "program": "our DFT code", "energy_above_hull_meV_per_atom": 0, "magnetic_order": "none"}, "notes_on_the_results": {"notes": ["Within 1.5 eV of the Fermi level the density of states, per eV and atom and averaged over about 0.1 eV, is highest (0.76) at −0.35 eV. It stays above half of that from −1.13 to +0.28 eV. Within 1.5 eV of the Fermi level it is lowest (0.26) at +0.70 eV."]}, "run_times": {"this_property": ["Our DFT code, r²SCAN single point with density of states, 2 runs (8 atoms, 324 k-points, 2,312-point k-mesh for the density of states): 10 to 20 s each on 16 vCPUs (Intel Xeon).", "Of these, the runs added for the analysis of the shells (methods run: r²SCAN) used 2.7 vCPU-minutes.", "Of these, the runs added for the analysis of the Fermi level (methods run: r²SCAN) used 5.3 vCPU-minutes.", "A calculation may also rest on runs that weren't added for it."]}}